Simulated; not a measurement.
{"formula": "Rh5Cu", "space_group": "Cm", "property": "relaxed structure and formation energy", "method": {"name": "r²SCAN", "program": "dft", "known_error": "On alloys and other crystals with few anions or none in our tests, it missed measured formation enthalpies by 0.05 eV per atom and volumes by 1.5% on average. Its competing phases and elements may have used any of our builds. Put on one zero, their energies agreed within 0.13 meV per atom in nine of ten, but about one magnetic run in fifty ended in another state."}, "notes": ["A learned potential took the relaxation's first steps, and DFT finished it. No distortion of lower symmetry was looked for, except any that an order of spins or orbitals brings, so the crystal may be unstable against one.", "The hull is built from a list of measured and predicted phases of these elements, in the same method. Most of those were relaxed by a learned potential and then loosely by DFT, which in a few left the potential's cell as it was.", "In our tests the cohesive energies of 22 transition metals missed by 0.4 eV per atom on average, and a compound carries its elements' errors in proportion.", "The states at the Fermi level are averaged over about 0.1 eV.", "A label such as Rh1 counts that element's sites, in the structure's order.", "The formation energy is relative to fcc Rh and fcc Cu.", "Our list of phases has no other structure of this formula, so none was compared.", "The calculation leaves out spin–orbit coupling, which is strong on Rh, and can change or remove the moments, and with them the order and any gap."], "caution": "Some of these results are doubtful; see the notes after them.", "structure": {"cell": {"a": 9.768, "b": 2.695, "c": 6.374, "beta": 104.89}, "sites": [["Rh", "2a", 0, 0, 0], ["Rh", "2a", 0.0537, 0, 0.6074], ["Rh", "2a", 0.3306, 0, 0.6631], ["Rh", "2a", 0.6643, 0, 0.3314], ["Rh", "2a", 0.7221, 0, 0.9462], ["Cu", "2a", 0.3873, 0, 0.2778]], "relaxed_in": "r²SCAN", "before_relaxation": {"source": "a calculated one from the Alexandria database", "space_group": "Cm", "cell": {"a": 9.877, "b": 2.734, "c": 6.432, "beta": 104.74}, "sites": [["Rh", "2a", 0, 0, 0], ["Rh", "2a", 0.054, 0, 0.6063], ["Rh", "2a", 0.3308, 0, 0.6633], ["Rh", "2a", 0.6654, 0, 0.3312], ["Rh", "2a", 0.7216, 0, 0.9447], ["Cu", "2a", 0.3872, 0, 0.2764]]}}, "values": {"formation_energy_eV_per_atom": 0.065, "energy_above_hull_meV_per_atom": 65, "cohesive_energy_eV_per_atom": 5.12, "band_gap_eV": 0.0, "states_at_fermi_level_per_eV_per_atom": 1.4, "unenhanced_sommerfeld_coefficient_mJ_per_K2_per_mol_of_atoms": 3.29, "density_g_per_cm3": 11.84, "volume_Å3_per_atom": 13.52, "magnetic_order": "ferromagnetic", "kind_of_order_is_decided_in_this_method": false, "net_moment_μB_per_formula_unit": 2.04, "dimensions_of_bonding": 3, "is_polar": true, "nearest_neighbours_Å": {"Rh–Cu": 2.64, "Rh–Rh": 2.64}, "neighbours": {"Rh1": "10 Rh at 2.65 to 2.71 Å and 2 Cu at 2.68 Å [anticuboctahedron]", "Rh2": "10 Rh at 2.64 to 2.71 Å and 2 Cu at 2.67 Å [anticuboctahedron]", "Rh3": "11 Rh at 2.64 to 2.71 Å and 1 Cu at 2.65 Å [anticuboctahedron]", "Rh4": "3 Cu (1 at 2.64 and 2 at 2.66 Å) and 9 Rh at 2.66 to 2.70 Å [anticuboctahedron]", "Rh5": "10 Rh at 2.65 to 2.71 Å and 2 Cu at 2.67 Å [anticuboctahedron]", "Cu": "10 Rh at 2.64 to 2.68 Å and 2 Cu at 2.70 Å [anticuboctahedron]"}, "lowest_mixture_of_other_formulas": [{"formula": "Rh", "share_of_atoms": 0.833}, {"formula": "Cu", "share_of_atoms": 0.167}], "energy_above_that_mixture_meV_per_atom": 65}, "notes_on_the_results": {"notes": ["The magnetic order is undecided, since the lowest states are too close to rank with confidence. DFT often gives a metal weak moments that the real one lacks, so this one's may not be real."]}, "run_times": {"relaxation_and_ground_state": ["The learned potential PET-MAD, first guess at the structure, which DFT may not use (6 atoms): 20 s on 4 vCPUs (AMD EPYC).", "r²SCAN single point, 14 runs (6 atoms): from 18 s (480 k-points, light settings) to 81 s (480 k-points, spin-polarised, light settings) on 4 vCPUs (Intel Xeon), summing to 12 min.", "r²SCAN single point (6 atoms, 1,152 k-points, spin-polarised): 44 s on 16 vCPUs (Intel Xeon).", "r²SCAN relaxation, 2 runs (6 atoms, 480 k-points, 5 steps): 16 s and 34 s (spin-polarised) on 16 vCPUs (Intel Xeon).", "r²SCAN single point with band energies, 2 runs (6 atoms, 1,152 k-points, bands at 388 k-points, spin-polarised): 24 to 59 s each on 16 vCPUs.", "Together these used 96 vCPU-minutes."]}}